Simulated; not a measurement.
{"formula": "Rb2Bi2(SeO3)3F2", "space_group": "Cm", "property": "point defect", "of": {"defect": "Rb on Bi's site", "site": ["Bi", "2a", 0.7115, 0, 0.1821]}, "method": {"name": "HSE06 supercell at one k-point, with the atoms held where r²SCAN left them after a search in PBEsol, and corrected for its size", "program": "VASP 6.6.1, with our DFT code for the band gap and the permittivities, and pydefect 0.10.1 for the correction", "known_error": "This sort of defect wasn't checked systematically, but donors' levels deeper than 0.1 eV were 0.3 eV from measured ones on average, and anion vacancies' 0.5 eV; it binds localised holes less deeply than our study in r²SCAN, by up to 2 eV in the widest gaps."}, "notes": ["Charges from 0 to −2 were calculated, in a supercell of 54 atoms whose images lie 9.8 Å apart. There, at one mean-value k-point, away from Γ, VASP relaxed nine defect structures with PBEsol, and then, with r²SCAN, the best at each charge that the defect held. A relaxation stops, often at its first step in the second functional, once it is predicted to gain under 4 meV more in the first or 8 meV in the second, and that gain is counted. One that runs out of steps may have up to 50 meV left. The size correction (after Kumagai and Oba) uses a static permittivity of 11 to 39 by axis. Of two sites it is on the one that is lowest at a charge of −2, by 0.31 eV in PBEsol. Its other charges were started only there, and on another site its levels may differ.", "Only the nearest neighbours are listed, so longer bonds may be left out.", "In such a compound of Bi, HSE06's gap may be too wide as well as too narrow, and the levels' depths err with it.", "The remaining notes are on the crystal's structure and ground state.", "With spin–orbit coupling a gap in r²SCAN is usually too narrow, so it needn't be nearer the real one than the gap without."], "values": {"host_band_gap_eV": 4.53, "stable_charges": [0, -1, -2], "further_charges_may_be_stable": true, "transition_levels": [{"charges": "0/-1", "above_valence_band_eV": null, "below_conduction_band_eV": null}, {"charges": "-1/-2", "above_valence_band_eV": 0.71, "below_conduction_band_eV": 3.81}]}, "structure": {"cell": {"a": 13.189, "b": 5.971, "c": 7.719, "beta": 92.91}, "sites": [["Rb", "2a", 0, 0, 0], ["Rb", "2a", 0.4246, 0, 0.3419], ["Bi", "2a", 0.1151, 0, 0.5226], ["Bi", "2a", 0.7115, 0, 0.1821], ["Se", "2a", 0.3088, 0, 0.8973], ["Se", "2a", 0.6117, 0, 0.7498], ["Se", "2a", 0.8432, 0, 0.5623], ["O", "2a", 0.1878, 0, 0.8135], ["O", "2a", 0.5843, 0, 0.9635], ["O", "2a", 0.9415, 0, 0.4246], ["O", "4b", 0.0378, 0.2849, 0.6683], ["O", "4b", 0.2723, 0.2842, 0.4775], ["O", "4b", 0.3092, 0.2237, 0.0357], ["F", "4b", 0.0973, 0.2522, 0.2669]], "relaxed_in": "r²SCAN", "starting_structure": "a measured one from the Crystallography Open Database"}, "ground_state": {"method": "r²SCAN", "program": "our DFT code", "energy_above_hull_meV_per_atom": 0, "magnetic_order": "none"}, "notes_on_the_results": {"notes": ["VASP then ran HSE06 on two of the defect's structures and on the perfect cell, with the atoms held. Those are the states that were stable in r²SCAN or might become so, and the hybrid hasn't tested any other charge. The valence-band top is the perfect cell's highest level, moved by r²SCAN's step from its k-point to the true top, and the gap of 4.5 eV is HSE06's by our DFT code. These values leave out spin–orbit coupling, which narrows the ground state's gap by 0.69 eV.", "As the Fermi level rises through the gap, the defect's charge goes from 0 to −1, then −2. (0/−1) isn't settled: at a charge of 0, a further hole may well be held like the one before it, but this method can't show by how much. (−1/−2) lies 0.71 eV above the valence-band top and 3.81 eV below the conduction-band bottom. It isn't known whether the defect can turn positive.", "Counting from the valence-band top, the study from r²SCAN's energies, in the same gap, has (0/−1) not settled; (−1/−2) at 1.35 eV. That study's energy at a charge of −1 isn't plain r²SCAN's, whose self-interaction tends to spread a carrier. The trapped hole's energy is taken from its orbital, as calculated in the same structure without that carrier.", "At a charge of −2, it has 2 F at 2.66 Å and 6 O at 2.75 to 3.25 Å, where Bi had 2 F at 2.23 Å and 5 O at 2.32 to 2.71 Å, and lies 0.3 Å off the site. At a charge of −1, with one unpaired electron and 91% of the atoms' spin on four O and one Se, it has 2 F at 2.64 to 2.67 Å and 5 O at 2.76 to 3.23 Å, where Bi had 2 F at 2.23 Å and 5 O at 2.32 to 2.71 Å (of which 1 O is now 3.42 Å away), and lies 0.4 Å off the site, and 2 O atoms have moved 0.7 to 0.8 Å away from the defect's site.", "With self-interaction taken out, the study in r²SCAN traps a hole 1.35 eV from the valence-band top, at a charge of −1. Methods can differ by half an eV or more on such a carrier, even on one structure.", "The remaining notes are on the crystal's structure and ground state.", "Without spin–orbit coupling, a wide gap in r²SCAN of an oxide of Bi is typically within about 10% of the measured edge of absorption."]}, "run_times": {"this_property": ["Our DFT code, r²SCAN single point (18 atoms, 36 k-points): 13 s on 4 vCPUs (AMD EPYC).", "Our DFT code, HSE06 single point with band energies (18 atoms, 30 k-points, bands at 3 k-points): 82 s on 16 vCPUs (AMD EPYC).", "Our DFT code, r²SCAN single point with band energies (18 atoms, 75 k-points, bands at 4 k-points): 53 s on 4 vCPUs (Intel Xeon).", "Our DFT code, r²SCAN DFPT Γ-point phonons, permittivity and Born charges with their ground state (18 atoms, 36 k-points, further k-points of its own for the field's response): 70 s on 16 vCPUs (AMD EPYC).", "pydefect, finite-size charge corrections, 19 runs: 2 to 6 s each on 4 vCPUs, summing to 57 s.", "Its runs, timed or not, include those on the perfect crystal, and the semilocal search for the defect's structures."]}}